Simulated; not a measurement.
{"film": "amorphous InGaZnO₄ of low density (5.24 g/cm³)", "defect": "one added H", "method": "Plane-wave PAW DFT in VASP 6.6.1, with the potentials In_d, Ga_d_GW, Zn, O and H, at 450 eV, in a periodic amorphous cell of about 72 metal atoms, made self-consistent at the one k-point (¼, ¼, ¼). Each run begins with a rough one in PBEsol, which in a charged cell gives a BRMIX warning, as it starts from neutral atoms. Every run is a single point at a structure that r²SCAN relaxed in our DFT code, in a cell that a learned potential had quenched. A defect's structure is a minimum from a search about one site. It needn't be the lowest there, nor its charge the stable one. The cell has one defect for about 100 O, and a uniform background cancels any charge. Its O are matched to the perfect film's by the least movement, which also names any vacant site, and a distance from the defect is from the nearest of that site and its H. r²SCAN and LAK are meta-GGAs, and HSE06 is a screened hybrid. A quadrupole coupling, as NMR sees it, is C_Q = eQV_zz/h, where V_zz is the largest principal value in size of the electric field gradient at the nucleus, with the atoms at rest and no spin. η is that tensor's asymmetry, from 0 to 1, and near 1 the sign of C_Q means little. Q is 2.85783 for ²H, −25.58 for ¹⁷O, 772 for ¹¹⁵In, 107 for ⁷¹Ga and 122 for ⁶⁷Zn, in mb (Pyykkö, Mol. Phys. 116, 1328, 2018), the last good to 8%. The cores are frozen, so their polarisation is left out. The atoms described are any H, any hydroxyl's O, the nearest metal to any H on metal and, where electrons are trapped, the nearby metal or pair of metals whose spheres gain most s electrons in r²SCAN. Beside an H, those must also match the metals that hold the electrons in our DFT code. If that leaves no O or no metal, the most changed one is added, which is that within 4 Å whose 1s level the defect moves most, up or down. In, Ga and Zn count as bonded to O within 2.65, 2.35 and 2.5 Å, and to H within 2.45, 2.2 and 2.25, and H to O within 1.3.", "film's_making": "The film is modelled by 8 cubic, periodic and stoichiometric cells of 168 atoms, with no surface and no hydrogen of their own. A learned potential cooled each from a melt, at 10 K/ps from 1,900 to 700 K, in a swollen box that it then released, which left it less dense, with wider voids. r²SCAN relaxed the cells to zero pressure, though a cube keeps a shear stress of about 1 GPa, and aged them: it put a vacancy (neutral, and +2) or a proton at each O, or a hydride beside each metal atom, relaxed, undid that and relaxed again, and kept any form that was over 0.04 eV lower with no O–O or metal–metal bond. A wider search can still find lower ones. A sputtered or ALD film isn't made so, and its structure may differ.", "known_errors": "Against PySCF's r²SCAN with all electrons in 11 small molecules, the gradients at In, Ga and Zn were on average 10 to 12% too small with the usual potentials, and 2 to 4% with semicore ones, which free the next s and p shells. With either they were about 4% too small at O, and 3% too large at H. In four cells of amorphous InGaZnO₄, semicore potentials raised In's by 10%, Ga's by 9% and Zn's by 4%. No value here is corrected for that. In five defects' cells with the usual potentials, a cutoff of 600 eV or four k-points moved an element's in r²SCAN by under 1% on average. No larger cell was tried, and no second code has repeated a film.", "lab_check": "Against seven measured couplings of Zn, Ga and O in crystalline oxides and hydroxides, r²SCAN's median miss was 20%, which misses our bar of 15%, LAK's 20% and HSE06's 18%. r²SCAN's were 20 to 26% too small at three Ga, 43% at the one Zn, and up to 17% too large at three O. With semicore potentials, which we tried afterwards, its median miss was 18%. We found none at In or H, or in a film.", "series": "Quadrupole couplings: added H atoms in amorphous InGaZnO₄ of low density (5.24 g/cm³)", "cell": {"name": "cell 2, site 98", "atoms_with_no_defect": "In24 Ga24 Zn24 O96", "side_Å": 13.11, "film's_density_g/cm³": 5.24}, "charge": "+1", "hydrogen_is": "a hydroxyl", "atoms_within_4_Å_of_the_defect_or_described_below,_by_their_numbers_in_this_cell,_xyz_in_Å": "H 168: 0.00 0.00 0.00; O 144: 0.13 -0.95 0.11; In 7: -0.26 -1.95 -1.74; In 17: -1.51 -1.99 1.08; O 94: 2.31 1.35 -0.51; O 118: -2.67 -0.22 1.16; O 99: -1.50 2.54 -0.38; O 116: 1.49 -1.06 -2.40; Ga 41: -2.39 1.60 0.95; O 98: 1.43 1.05 2.53; Ga 44: 2.68 0.94 1.24; Zn 59: 2.85 -0.52 -1.14; O 106: -1.54 -0.54 -2.68; O 72: -2.40 -2.30 -0.80; O 147: -0.50 -2.11 2.83; O 140: 3.57 -0.67 0.67; Ga 40: -3.16 -0.90 -1.81; O 148: 0.07 -3.76 -0.28; O 119: -1.64 2.28 2.52; Zn 49: 0.30 2.69 2.66; O 154: -3.70 0.78 -1.26", "nuclei": [{"nucleus": "²H of atom 168", "is": "a hydroxyl's H", "neighbours_(and_how_many_O_each_metal_has)": "nearest O at 0.967 and 2.72 Å; its O has In at 2.14 Å (6 O), In at 2.17 Å (5 O)", "C_Q_MHz": {"r²SCAN": 0.304, "LAK": 0.304, "HSE06": 0.305}, "η": {"r²SCAN": 0.01, "LAK": 0.01, "HSE06": 0.01}}, {"nucleus": "¹⁷O of atom 144", "is": "a hydroxyl's O", "neighbours_(and_how_many_O_each_metal_has)": "In at 2.14 Å (6 O), In at 2.17 Å (5 O); H at 0.967 Å", "from_the_defect_Å": 0.97, "in_the_perfect_film": "Zn at 1.97 Å (5 O), In at 2.06 Å (5 O), In at 2.06 Å (5 O)", "moved_from_there_Å": 0.53, "in_the_perfect_film_in_r²SCAN": {"C_Q_MHz": 4.99, "η": 0.35}, "C_Q_MHz": {"r²SCAN": -7.12, "LAK": -7.34, "HSE06": -7.13}, "η": {"r²SCAN": 0.18, "LAK": 0.15, "HSE06": 0.2}}, {"nucleus": "⁶⁷Zn of atom 59", "is": "the most changed metal within 4 Å", "neighbours": "O at 1.93, 1.96, 2.05 and 2.18 Å; nearest metal Ga at 2.78 Å", "from_the_defect_Å": 3.12, "in_the_perfect_film": "O at 1.93, 1.97, 1.98, 2.25 and 2.39 Å; nearest metal Ga at 2.72 Å", "moved_from_there_Å": 0.98, "in_the_perfect_film_in_r²SCAN": {"C_Q_MHz": -24.5, "η": 0.84}, "C_Q_MHz": {"r²SCAN": -29.5, "LAK": -29.9, "HSE06": -30.6}, "η": {"r²SCAN": 0.48, "LAK": 0.49, "HSE06": 0.46}}], "other_atoms_within_4_Å": {"columns": "the atom (and its neighbours), its distance from the defect in Å, C_Q in MHz in the perfect film in r²SCAN, the same here in r²SCAN, LAK and HSE06, and η here in r²SCAN", "rows": ["In 7 (6 O, was 5 O) 2.63 -189 -166 -163 -172 0.42", "In 17 (5 O) 2.72 227 -290 -289 -302 0.74", "O 94 (Ga2Zn) 2.72 5.55 4.71 4.32 4.87 0.47", "O 118 (InGaZn) 2.92 6.47 6.36 6.07 6.53 0.77", "O 99 (In2Ga) 2.98 5.34 4.90 4.52 5.11 0.65", "O 116 (InGaZn) 3.02 4.40 5.25 4.89 5.42 0.53", "Ga 41 (4 O) 3.03 -18.3 -15.5 -15.6 -16.1 0.63", "O 98 (InGaZn) 3.10 6.07 6.16 5.71 6.40 0.10", "Ga 44 (4 O) 3.10 21.1 23.3 23.3 24.2 0.93", "O 106 (InGa2) 3.14 4.87 4.89 4.50 5.17 0.38", "O 72 (In2GaZn) 3.42 -2.80 -2.51 -2.37 -2.60 0.87", "O 147 (In2Ga) 3.57 5.13 5.28 4.89 5.53 0.36", "O 140 (In2GaZn) 3.69 3.62 1.91 1.70 2.02 0.60", "Ga 40 (4 O) 3.75 18.2 18.7 18.8 19.4 0.42", "O 148 (In2Ga, was InGaZn) 3.77 -2.91 -2.61 -2.54 -2.70 0.73", "O 119 (Ga2Zn) 3.78 5.29 5.30 4.95 5.48 0.30", "Zn 49 (4 O) 3.80 18.4 16.6 16.8 16.5 0.46", "O 154 (InGaZn) 3.98 -4.36 -4.61 -4.40 -4.79 0.95"]}, "run_times": ["r²SCAN ground state, with core levels and field gradients, in VASP, 2 runs (168 to 169 atoms): 1,088 to 1,613 s each on 16 vCPUs (AMD EPYC).", "LAK ground state, with core levels and field gradients, in VASP (169 atoms): 982 s on 16 vCPUs (AMD EPYC).", "HSE06 ground state, with core levels and field gradients, in VASP (169 atoms): 3,185 s on 16 vCPUs (Intel Xeon)."]}